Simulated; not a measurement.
{"material": "amorphous SiO₂/largely crystalline HfO₂ with an oxide layer of 50% Cs and 50% Gd", "family": "dipole layers between amorphous silica and largely crystalline hafnia", "design": {"dopant": "Gd", "codopant": "Cs", "share": 50}, "added_cations_1e14_per_cm2": {"Cs": 3.63, "Gd": 3.63}, "method": "Learned potentials made this structure. NEP89 quenched the two films, and PET-MAD relaxed them, and then, with every mass set to 25 u, melted the middle of the stack at 5000 K, held it at 3200 K for 4.5 ps, cooled it to 1400 K in 9 ps and then to 100 K, and relaxed it. r²SCAN in VASP at 420 eV (PAW, Γ point, dipole correction) then relaxed it for up to 12 steps, towards 0.12 eV/Å. Atoms tagged 0 stayed where the potentials put them, and those tagged 2 moved as one body. A threshold shift is the vacuum step of a blank, which is the same stack with a layer of HfO₂, less this stack's. The learned potential is poor for open 4f shells, so it melted Y in place of Gd, and only the DFT relaxation tells the two apart. There Gd is trivalent, with its 4f electrons held in the core, so their levels are left out of the gap. Our DFT code has no PAW file of Eu, Gd or Yb with 4f in the core, so VASP calculated these cells. The undoped ones are our DFT code's.", "check_against_measurements": "This method missed its check: for six elements, differences between mean shifts were 0.32 V off, where 0.25 was allowed and predicting no change gives 0.44. That supports a large change's direction, and not its size. The other quantities are unchecked. No measured shift was compared for Cs. Measured with Gd alone, in other stacks: about −0.35 V from a cap of unknown dose, though +0.11 V without the gate's silicon overlayer (Caraveo-Frescas et al., Applied Physics Letters, 2012).", "limits": "There is no silicon channel, gate metal or fixed charge, and the layer was put at the interface by hand. The potentials have no explicit long-range electrostatics. PET-MAD's energies favour large dipoles more than r²SCAN's do, so it probably exaggerates differences between layers. The slab's free faces can set its gap. The melt's height is fixed by an assumed volume for each oxide, which the added thickness mostly repeats.", "note": "This is one small glass. Its step scatters from glass to glass by 0.6 to 1.2 V, depending on the layer, so only the mean of many is a prediction. A state's shares are of its weight inside VASP's PAW spheres, and another division would give other shares.", "zero_of_the_shifts": "The blank only adds HfO₂ to HfO₂, which should shift nothing, yet its vacuum step lies 0.26 ± 0.05 V from that of the stack with no layer, for an unknown cause. So the zero of these shifts is unsure by about that much, and those from the blank were mostly more negative than the measured ones.", "threshold_shift_of_all_cells_V": {"mean": -1.103, "standard_error": 0.09, "cells": 126, "mean_from_the_stack_with_no_layer": -0.842}, "r2SCAN": {"vacuum_step_hafnia_less_silica_eV": -1.933, "slab_gap_eV": 3.21, "highest_filled_state_shares": {"O": 0.95, "Si": 0.0, "Hf": 0.0, "Gd": 0.03, "Cs": 0.01}, "lowest_empty_state_shares": {"O": 0.15, "Si": 0.0, "Hf": 0.85, "Gd": 0.0, "Cs": 0.0}, "threshold_shift_V": 0.345, "largest_force_left_eV_per_angstrom": 0.174, "dopants": {"Cs": {"effective_coordination_number": 5.75, "oxygen_bond_angstrom": 3.171, "share_of_its_oxygens_on_Si": 0.68, "share_of_its_oxygens_on_Hf": 0.41}, "Gd": {"effective_coordination_number": 4.94, "oxygen_bond_angstrom": 2.255, "share_of_its_oxygens_on_Si": 0.47, "share_of_its_oxygens_on_Hf": 0.58}}, "Si_O_Si_bridges": 42, "oxygens_on_one_Si": 11, "O_O_bonds": 0}, "structure_from_the_learned_potentials": {"cell_angstrom": [10.5, 10.5, 30.0], "elements": "O Si O O Si O O O O O O O Si Si O O Si Si O O Si O O O O O O Si Si O Si Si O Si Si Si O Si O O O Si Si O O O O O Si Si O O Si Si O O O O O O Si O O O O Si O O O O Si O O O O Hf O O Hf O O O O O O O Hf O O O O O O Hf O O O O Hf O O O Hf Hf O O Hf Hf O O O O O O O O Hf O Hf O Hf Hf O Hf O Hf O Hf O Hf Hf O Hf O O Hf O Hf Hf O O Hf O Hf O Gd Cs Gd Cs Gd Cs O O O O O O O Cs Gd", "tags": "1110101000100111000001001001111110110001010111110001001000010100101100101222221122111122212121221122121111222111111212221222212121112121222112111111111111111111", "positions_angstrom": [[4.498, 4.321, 10.838], [1.714, 7.066, 11.579], [5.679, 0.784, 14.671], [10.174, 3.996, 5.265], [5.494, 1.325, 13.171], [6.128, 1.006, 5.742], [4.893, 2.08, 9.562], [4.032, 7.667, 8.366], [0.287, 7.834, 7.58], [8.171, 8.088, 7.93], [2.897, 10.49, 16.513], [9.475, 1.37, 5.656], [5.433, 10.312, 6.637], [3.895, 3.419, 9.531], [9.904, 8.74, 9.892], [1.275, 10.375, 11.297], [9.619, 8.668, 8.33], [2.504, 10.096, 6.898], [2.319, 4.42, 5.643], [2.261, 8.677, 6.096], [0.765, 8.012, 6.036], [6.717, 7.048, 9.914], [1.303, 0.606, 6.525], [10.314, 9.224, 5.425], [7.068, 9.29, 10.971], [5.412, 8.695, 6.319], [7.575, 3.194, 5.566], [4.417, 3.989, 12.486], [4.413, 6.981, 13.174], [3.024, 3.439, 12.983], [5.91, 8.222, 10.742], [7.783, 0.151, 11.383], [10.271, 4.14, 9.823], [4.936, 7.294, 7.062], [1.423, 0.569, 16.272], [1.065, 3.946, 10.84], [6.409, 2.52, 7.869], [6.594, 1.3, 8.93], [6.242, 6.45, 7.509], [2.331, 3.218, 10.048], [8.523, 5.543, 8.488], [0.056, 9.386, 11.251], [10.264, 0.127, 6.309], [9.261, 10.227, 11.889], [0.534, 3.02, 12.009], [2.87, 7.133, 12.714], [7.73, 1.118, 10.016], [5.493, 7.479, 12.088], [9.132, 2.937, 5.973], [0.816, 5.0, 5.897], [6.099, 10.469, 8.12], [2.245, 7.805, 10.235], [6.217, 2.586, 6.244], [9.75, 4.507, 8.362], [1.351, 5.526, 11.275], [9.269, 3.171, 7.577], [0.504, 5.069, 7.495], [4.152, 6.164, 6.185], [0.719, 6.55, 5.332], [4.606, 9.07, 10.259], [3.755, 4.588, 6.416], [4.783, 5.383, 13.367], [2.544, 9.824, 8.49], [3.454, 4.271, 7.98], [0.422, 7.971, 12.08], [7.463, 6.754, 8.502], [0.339, 10.023, 17.007], [6.988, 0.917, 12.517], [3.888, 0.28, 6.496], [4.923, 3.544, 5.917], [3.294, 8.668, 9.379], [9.679, 10.195, 7.772], [3.915, 4.181, 21.047], [2.785, 2.466, 22.715], [0.059, 2.458, 22.91], [4.189, 7.707, 23.206], [2.817, 0.709, 24.666], [8.069, 0.71, 24.667], [0.005, 0.801, 18.726], [7.825, 5.781, 15.306], [0.053, 5.954, 22.914], [8.063, 4.209, 24.681], [1.722, 7.588, 20.053], [8.941, 4.136, 20.918], [6.324, 2.678, 19.44], [3.794, 2.459, 18.937], [9.436, 4.205, 23.206], [2.813, 4.206, 24.676], [0.378, 0.703, 24.725], [3.947, 5.994, 18.942], [2.776, 5.952, 22.718], [1.18, 0.933, 14.716], [8.026, 5.952, 22.72], [8.043, 6.168, 20.543], [8.036, 2.468, 22.72], [0.06, 9.453, 22.907], [0.804, 2.24, 19.995], [1.574, 4.567, 19.908], [1.527, 2.457, 24.298], [8.066, 7.705, 24.671], [4.076, 7.612, 21.121], [5.624, 7.712, 24.735], [5.429, 7.439, 18.981], [2.886, 9.298, 20.565], [4.43, 9.362, 19.302], [10.214, 7.239, 16.719], [4.189, 4.209, 23.205], [6.778, 2.46, 24.302], [5.305, 9.457, 22.914], [5.857, 0.387, 17.489], [9.238, 0.724, 21.113], [5.093, 7.923, 17.125], [9.288, 7.783, 21.123], [5.266, 4.407, 17.036], [9.007, 2.273, 18.927], [0.374, 7.706, 24.73], [5.051, 4.176, 18.936], [5.629, 0.709, 24.728], [9.441, 7.703, 23.203], [5.622, 4.209, 24.734], [8.151, 9.473, 20.613], [4.195, 0.71, 23.202], [2.814, 7.705, 24.673], [6.773, 5.958, 24.306], [5.31, 2.461, 22.913], [7.899, 2.219, 20.593], [5.302, 5.96, 22.919], [8.844, 5.93, 16.992], [2.783, 9.456, 22.717], [2.796, 6.012, 20.588], [10.256, 3.986, 19.213], [7.134, 6.624, 17.855], [1.526, 9.453, 24.298], [9.137, 9.671, 18.913], [8.035, 9.456, 22.718], [2.645, 2.591, 20.571], [0.372, 4.204, 24.732], [9.446, 0.705, 23.2], [6.776, 9.457, 24.3], [6.713, 0.448, 20.503], [6.89, 7.943, 20.294], [1.522, 5.953, 24.302], [9.512, 5.996, 19.164], [5.178, 0.83, 19.182], [1.356, 10.075, 19.573], [4.752, 9.774, 15.932], [8.202, 4.702, 12.252], [0.211, 8.189, 18.554], [2.104, 4.161, 15.738], [2.007, 1.457, 12.684], [9.198, 9.127, 14.729], [4.127, 0.811, 12.542], [6.301, 5.404, 19.987], [1.044, 1.821, 17.305], [4.725, 7.705, 14.564], [3.673, 0.776, 21.0], [5.634, 2.987, 12.967], [9.898, 4.254, 17.296], [7.562, 2.385, 16.153], [5.813, 6.198, 15.933]]}, "structure_after_r2SCAN": {"cell_angstrom": [10.5, 10.5, 30.0], "elements": "O Si O O Si O O O O O O O Si Si O O Si Si O O Si O O O O O O Si Si O Si Si O Si Si Si O Si O O O Si Si O O O O O Si Si O O Si Si O O O O O O Si O O O O Si O O O O Si O O O O Hf O O Hf O O O O O O O Hf O O O O O O Hf O O O O Hf O O O Hf Hf O O Hf Hf O O O O O O O O Hf O Hf O Hf Hf O Hf O Hf O Hf O Hf Hf O Hf O O Hf O Hf Hf O O Hf O Hf O Gd Cs Gd Cs Gd Cs O O O O O O O Cs Gd", "tags": "1110101000100111000001001001111110110001010111110001001000010100101100101222221122111122212121221122121111222111111212221222212121112121222112111111111111111111", "positions_angstrom": [[4.497, 4.318, 10.814], [1.712, 7.039, 11.556], [5.771, 0.794, 14.682], [10.174, 3.996, 5.265], [5.537, 1.317, 13.183], [6.128, 1.006, 5.742], [4.908, 2.074, 9.564], [4.032, 7.667, 8.366], [0.287, 7.834, 7.58], [8.171, 8.088, 7.93], [2.958, 10.492, 16.416], [9.475, 1.37, 5.656], [5.433, 10.312, 6.637], [3.896, 3.414, 9.51], [9.882, 8.706, 9.895], [1.294, 10.313, 11.242], [9.619, 8.668, 8.33], [2.504, 10.096, 6.898], [2.319, 4.42, 5.643], [2.261, 8.677, 6.096], [0.765, 8.012, 6.036], [6.72, 7.074, 9.906], [1.303, 0.606, 6.525], [10.314, 9.224, 5.425], [7.03, 9.323, 10.981], [5.412, 8.695, 6.319], [7.575, 3.194, 5.566], [4.412, 3.969, 12.45], [4.423, 6.966, 13.137], [3.017, 3.412, 12.938], [5.9, 8.228, 10.736], [7.798, 0.158, 11.367], [10.281, 4.143, 9.821], [4.936, 7.294, 7.062], [1.45, 0.499, 16.222], [1.072, 3.918, 10.834], [6.409, 2.52, 7.869], [6.594, 1.3, 8.93], [6.242, 6.45, 7.509], [2.336, 3.201, 10.036], [8.523, 5.543, 8.488], [0.056, 9.349, 11.233], [10.264, 0.127, 6.309], [9.272, 10.21, 11.867], [0.526, 2.967, 11.983], [2.887, 7.148, 12.672], [7.748, 1.119, 10.0], [5.524, 7.457, 12.077], [9.132, 2.937, 5.973], [0.816, 5.0, 5.897], [6.099, 10.469, 8.12], [2.215, 7.757, 10.193], [6.217, 2.586, 6.244], [9.75, 4.507, 8.362], [1.364, 5.486, 11.31], [9.269, 3.171, 7.577], [0.504, 5.069, 7.495], [4.152, 6.164, 6.185], [0.719, 6.55, 5.332], [4.566, 9.05, 10.284], [3.755, 4.588, 6.416], [4.763, 5.361, 13.329], [2.544, 9.824, 8.49], [3.454, 4.271, 7.98], [0.42, 7.94, 12.07], [7.463, 6.754, 8.502], [0.42, 9.921, 16.98], [7.029, 0.957, 12.498], [3.888, 0.28, 6.496], [4.923, 3.544, 5.917], [3.271, 8.654, 9.376], [9.679, 10.195, 7.772], [4.007, 4.086, 21.002], [2.854, 2.367, 22.656], [0.128, 2.358, 22.85], [4.258, 7.608, 23.146], [2.886, 0.61, 24.607], [8.137, 0.61, 24.607], [0.103, 0.7, 18.712], [7.924, 5.562, 15.254], [0.122, 5.855, 22.855], [8.132, 4.109, 24.622], [1.84, 7.502, 20.021], [9.039, 4.037, 20.885], [6.402, 2.584, 19.451], [3.888, 2.365, 18.902], [9.504, 4.105, 23.146], [2.882, 4.107, 24.616], [0.447, 0.604, 24.666], [4.047, 5.875, 18.905], [2.845, 5.853, 22.659], [1.135, 0.838, 14.673], [8.095, 5.853, 22.66], [8.133, 6.072, 20.505], [8.104, 2.369, 22.66], [0.128, 9.353, 22.847], [0.908, 2.158, 19.944], [1.662, 4.483, 19.863], [1.595, 2.358, 24.238], [8.134, 7.606, 24.611], [4.164, 7.508, 21.084], [5.693, 7.613, 24.676], [5.523, 7.328, 18.891], [2.994, 9.2, 20.51], [4.54, 9.266, 19.271], [10.256, 7.128, 16.626], [4.258, 4.109, 23.146], [6.846, 2.361, 24.243], [5.374, 9.358, 22.854], [5.944, 0.292, 17.474], [9.328, 0.62, 21.074], [5.089, 7.798, 17.078], [9.371, 7.679, 21.081], [5.379, 4.285, 17.012], [9.106, 2.184, 18.901], [0.443, 7.606, 24.671], [5.147, 4.067, 18.896], [5.698, 0.609, 24.668], [9.51, 7.604, 23.143], [5.69, 4.109, 24.675], [8.24, 9.367, 20.568], [4.263, 0.611, 23.142], [2.882, 7.606, 24.613], [6.842, 5.858, 24.246], [5.379, 2.362, 22.853], [7.997, 2.114, 20.545], [5.371, 5.861, 22.86], [8.913, 5.814, 16.935], [2.852, 9.356, 22.658], [2.895, 5.917, 20.532], [10.347, 3.89, 19.172], [7.193, 6.573, 17.711], [1.594, 9.354, 24.238], [9.245, 9.582, 18.894], [8.104, 9.356, 22.659], [2.741, 2.5, 20.518], [0.44, 4.105, 24.672], [9.514, 0.605, 23.141], [6.844, 9.358, 24.24], [6.833, 0.342, 20.428], [7.019, 7.84, 20.169], [1.59, 5.853, 24.242], [9.546, 5.886, 19.098], [5.275, 0.735, 19.158], [1.48, 10.002, 19.534], [4.812, 9.698, 15.872], [8.278, 4.489, 12.282], [0.325, 8.085, 18.473], [2.161, 4.092, 15.691], [2.018, 1.386, 12.656], [9.25, 9.029, 14.679], [4.173, 0.746, 12.594], [6.424, 5.327, 19.869], [1.075, 1.739, 17.265], [4.755, 7.671, 14.529], [3.775, 0.684, 20.962], [5.623, 2.976, 12.962], [10.006, 4.166, 17.264], [7.728, 2.283, 16.093], [5.878, 6.074, 15.832]]}, "run_times": ["melt and quench of 2 cells with the learned potential PET-MAD, 64 runs (160 atoms): 2,176 to 5,678 s each on 4 vCPUs (AMD EPYC, Intel Xeon).", "r²SCAN relaxation in VASP, 126 runs (160 atoms): 1,190 to 7,216 s each on 16 vCPUs (AMD EPYC, Intel Xeon).", "HSE06 single point in VASP, 4 runs (160 atoms): 1,273 to 1,780 s each on 16 vCPUs (AMD EPYC, Intel Xeon)."]}